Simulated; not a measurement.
{"formula": "LiInF4", "space_group": "Pbcn", "property": "phonon spectrum", "method": {"name": "harmonic phonons by finite displacements in r²SCAN", "program": "The DFT code for the forces and phonopy 4.13 for the interpolation, with our own scripts for the force constants and sums", "known_error": "In our tests of r²SCAN on insulators without moments, the highest optical frequency at Γ, without any longitudinal shift, was typically 1.3% from the measured one (91 crystals) and the entropy at 298 K 1.2% (62), with nine in ten within about 6 and 4%, but one soft polar mode was 30% too low."}, "notes": ["The force constants are from frozen waves at 8 distinct wavevectors, on a superlattice that is at least 9 Å across.", "The LO–TO splitting is from Born charges and ε∞ found by perturbation theory with r²SCAN.", "The optical frequencies at Γ are without the shift of the longitudinal modes.", "On a superlattice under 10 Å across the displacements may be off by 5% or more, since it has few of the long waves on which they rest.", "The sums over the modes are given whether or not the crystal survives to each temperature, and leave out anharmonicity and thermal expansion.", "An instability between the calculated wavevectors could be missed, as could a weak one to a uniform strain.", "The Debye temperature is that of a Debye spectrum with the same mean frequency, and can lie far from the usual one, which rests on the sound waves.", "The dispersion's lines are in the reciprocal axes of the conventional cell, and run from Γ up to the wave that doubles the primitive cell. A point with * is interpolated, which is least sure for the lowest branches, and can make a real mode imaginary. At ζ = 0 the longitudinal modes have their shift for that direction. On a superlattice under 10 Å across, a low mode with * can be off by half or more, as one was in our test of HfVGe.", "Wavevectors q are in the reciprocal axes of the conventional cell.", "The remaining notes are on the crystal's structure and ground state.", "The gap of a halide in r²SCAN is typically 25 to 35% too narrow, by our tests."], "values": {"has_imaginary_modes": false, "highest_frequency_cm-1": 593, "optical_frequencies_at_gamma_cm-1": [61, 81, 83, 92, 94, 108, 122, 129, 136, 145, 145, 147, 150, 151, 156, 158, 159, 162, 186, 190, 196, 200, 207, 216, 222, 223, 238, 240, 244, 249, 262, 271, 274, 276, 276, 280, 292, 295, 298, 308, 334, 337, 339, 357, 360, 372, 374, 379, 397, 406, 406, 407, 407, 412, 414, 415, 441, 468, 468, 470, 476, 479, 505, 513, 538, 542, 544, 549, 572], "highest_longitudinal_frequency_at_gamma_cm-1": 593, "frequencies_at_zone_boundary_cm-1": {"q = (0, 1/2, 0)": [30, 30, 49, 49, 62, 62, 104, 104, 117, 117, 130, 130, 143, 143, 148, 148, 151, 151, 166, 166, 180, 180, 197, 197, 212, 212, 213, 213, 227, 227, 239, 239, 261, 261, 274, 274, 274, 274, 288, 288, 304, 304, 336, 336, 338, 338, 359, 359, 372, 372, 394, 394, 400, 400, 407, 407, 412, 412, 437, 437, 468, 468, 478, 478, 509, 509, 541, 541, 544, 544, 576, 576], "q = (1/2, 0, 0)": [72, 72, 94, 94, 105, 105, 113, 113, 119, 119, 120, 120, 122, 122, 146, 146, 153, 153, 166, 166, 170, 170, 187, 187, 206, 206, 214, 214, 219, 219, 247, 247, 253, 253, 270, 270, 273, 273, 282, 282, 309, 309, 309, 309, 336, 336, 358, 358, 373, 373, 380, 380, 388, 388, 404, 404, 445, 445, 463, 463, 471, 471, 475, 475, 489, 489, 530, 530, 553, 553, 571, 571], "q = (0, 0, 1/2)": [74, 74, 83, 83, 103, 103, 104, 104, 114, 114, 127, 127, 133, 133, 141, 141, 160, 160, 169, 169, 191, 191, 193, 193, 209, 209, 219, 219, 224, 224, 230, 230, 246, 246, 254, 254, 267, 267, 282, 282, 302, 302, 313, 313, 346, 346, 353, 353, 377, 377, 382, 382, 389, 389, 396, 396, 447, 447, 449, 449, 473, 473, 476, 476, 522, 522, 527, 527, 558, 558, 565, 565], "q = (1/2, 1/2, 0)": [76, 76, 93, 93, 104, 104, 109, 109, 117, 117, 120, 120, 135, 135, 145, 145, 150, 150, 159, 159, 176, 176, 186, 186, 207, 207, 210, 210, 219, 219, 237, 237, 262, 262, 268, 268, 277, 277, 282, 282, 307, 307, 309, 309, 337, 337, 356, 356, 374, 374, 385, 385, 387, 387, 401, 401, 447, 447, 463, 463, 469, 469, 479, 479, 483, 483, 532, 532, 560, 560, 565, 565], "q = (1/2, 1/2, 1/2)": [78, 78, 78, 78, 103, 103, 103, 103, 122, 122, 122, 122, 143, 143, 143, 143, 159, 159, 159, 159, 179, 179, 179, 179, 198, 198, 198, 198, 227, 227, 227, 227, 257, 257, 257, 257, 286, 286, 286, 286, 307, 307, 307, 307, 372, 372, 372, 372, 379, 379, 379, 379, 405, 405, 405, 405, 451, 451, 451, 451, 472, 472, 472, 472, 497, 497, 497, 497, 546, 546, 546, 546], "q = (1/2, 0, 1/2)": [81, 81, 81, 81, 100, 100, 100, 100, 122, 122, 122, 122, 144, 144, 144, 144, 157, 157, 157, 157, 179, 179, 179, 179, 197, 197, 197, 197, 230, 230, 230, 230, 259, 259, 259, 259, 286, 286, 286, 286, 305, 305, 305, 305, 369, 369, 369, 369, 381, 381, 381, 381, 405, 405, 405, 405, 452, 452, 452, 452, 471, 471, 471, 471, 497, 497, 497, 497, 546, 546, 546, 546], "q = (0, 1/2, 1/2)": [81, 81, 81, 81, 101, 101, 101, 101, 123, 123, 123, 123, 135, 135, 135, 135, 165, 165, 165, 165, 196, 196, 196, 196, 209, 209, 209, 209, 226, 226, 226, 226, 252, 252, 252, 252, 275, 275, 275, 275, 308, 308, 308, 308, 350, 350, 350, 350, 380, 380, 380, 380, 392, 392, 392, 392, 448, 448, 448, 448, 475, 475, 475, 475, 524, 524, 524, 524, 561, 561, 561, 561]}, "dispersion_cm-1": {"(ζ, 0, 0)": {"ζ = 0": [0, 0, 0, 61, 81, 83, 92, 100, 108, 122, 136, 141, 145, 145, 147, 150, 151, 156, 159, 162, 186, 190, 194, 196, 200, 207, 216, 223, 226, 238, 240, 244, 249, 262, 271, 274, 276, 276, 284, 292, 295, 298, 308, 334, 337, 339, 360, 366, 372, 374, 379, 397, 406, 407, 407, 412, 414, 415, 428, 441, 468, 468, 470, 479, 505, 513, 538, 542, 544, 549, 572, 593], "ζ = 1/4*": [52, 62, 70, 81, 84, 85, 93, 109, 112, 121, 125, 136, 137, 142, 143, 144, 145, 153, 159, 171, 174, 186, 190, 195, 198, 212, 215, 221, 225, 238, 241, 247, 250, 252, 265, 270, 275, 276, 284, 285, 300, 307, 313, 314, 336, 338, 359, 364, 370, 373, 374, 388, 390, 397, 399, 415, 433, 442, 453, 463, 463, 470, 472, 475, 491, 498, 532, 542, 545, 553, 564, 587], "ζ = 1/2": [72, 72, 94, 94, 105, 105, 113, 113, 119, 119, 120, 120, 122, 122, 146, 146, 153, 153, 166, 166, 170, 170, 187, 187, 206, 206, 214, 214, 219, 219, 247, 247, 253, 253, 270, 270, 273, 273, 282, 282, 309, 309, 309, 309, 336, 336, 358, 358, 373, 373, 380, 380, 388, 388, 404, 404, 445, 445, 463, 463, 471, 471, 475, 475, 489, 489, 530, 530, 553, 553, 571, 571]}, "(0, ζ, 0)": {"ζ = 0": [0, 0, 0, 61, 81, 83, 92, 94, 108, 122, 129, 136, 145, 145, 150, 151, 156, 158, 159, 162, 173, 186, 190, 196, 200, 207, 216, 222, 223, 238, 240, 249, 249, 262, 271, 274, 276, 280, 280, 292, 298, 308, 334, 337, 339, 339, 357, 360, 372, 374, 379, 397, 406, 406, 407, 407, 414, 415, 423, 441, 468, 470, 476, 479, 505, 513, 538, 541, 544, 549, 572, 579], "ζ = 1/4*": [17, 20, 33, 54, 65, 84, 96, 100, 111, 121, 128, 137, 143, 145, 145, 152, 153, 153, 163, 165, 175, 186, 190, 200, 203, 208, 219, 219, 220, 236, 238, 243, 256, 262, 271, 274, 275, 278, 283, 291, 300, 307, 334, 337, 338, 339, 358, 360, 372, 373, 384, 397, 403, 406, 406, 407, 410, 414, 430, 440, 467, 469, 477, 479, 506, 512, 539, 542, 543, 547, 574, 578], "ζ = 1/2": [30, 30, 49, 49, 62, 62, 104, 104, 117, 117, 130, 130, 143, 143, 148, 148, 151, 151, 166, 166, 180, 180, 197, 197, 212, 212, 213, 213, 227, 227, 239, 239, 261, 261, 274, 274, 274, 274, 288, 288, 304, 304, 336, 336, 338, 338, 359, 359, 372, 372, 394, 394, 400, 400, 407, 407, 412, 412, 437, 437, 468, 468, 478, 478, 509, 509, 541, 541, 544, 544, 576, 576]}, "(0, 0, ζ)": {"ζ = 0": [0, 0, 0, 61, 81, 88, 92, 94, 108, 122, 129, 137, 145, 145, 147, 150, 156, 158, 159, 162, 164, 186, 190, 196, 200, 216, 222, 222, 223, 238, 240, 244, 249, 262, 271, 276, 276, 280, 280, 292, 295, 298, 308, 334, 337, 339, 357, 372, 374, 377, 379, 406, 406, 407, 407, 411, 412, 415, 441, 441, 468, 468, 470, 476, 505, 513, 538, 542, 544, 549, 572, 579], "ζ = 1/4*": [40, 57, 75, 76, 80, 90, 98, 109, 110, 112, 128, 131, 140, 144, 148, 152, 156, 158, 158, 162, 165, 186, 194, 198, 210, 215, 218, 224, 228, 228, 233, 246, 247, 249, 262, 267, 270, 273, 276, 288, 293, 309, 309, 320, 336, 342, 358, 367, 370, 377, 379, 387, 391, 398, 400, 412, 439, 439, 452, 452, 460, 467, 473, 476, 509, 515, 533, 542, 550, 550, 567, 576], "ζ = 1/2": [74, 74, 83, 83, 103, 103, 104, 104, 114, 114, 127, 127, 133, 133, 141, 141, 160, 160, 169, 169, 191, 191, 193, 193, 209, 209, 219, 219, 224, 224, 230, 230, 246, 246, 254, 254, 267, 267, 282, 282, 302, 302, 313, 313, 346, 346, 353, 353, 377, 377, 382, 382, 389, 389, 396, 396, 447, 447, 449, 449, 473, 473, 476, 476, 522, 522, 527, 527, 558, 558, 565, 565]}}, "density_of_states": {"bin_width_cm-1": 40, "percent_of_modes": [0, 4, 10, 11, 9, 9, 9, 8, 4, 10, 5, 9, 4, 6, 2]}, "mean_frequency_cm-1": 288, "mean_frequency_by_element_cm-1": {"Li": 380, "In": 178, "F": 293}, "debye_temperature_of_the_mean_frequency_K": 553, "widest_gap_cm-1": 0, "zero_point_energy_meV_per_atom": 53.6, "vibrational_free_energy_meV_per_atom": {"50 K": 53, "100 K": 52, "200 K": 41, "298 K": 21, "600 K": -77, "1000 K": -265}, "vibrational_entropy_J_per_K_mol_atoms": {"50 K": 1.5, "100 K": 5.8, "200 K": 15.1, "298 K": 22.8, "600 K": 38.6, "1000 K": 50.9}, "isochoric_heat_capacity_J_per_K_mol_atoms": {"50 K": 3.5, "100 K": 9.5, "200 K": 17.4, "298 K": 20.8, "600 K": 23.8, "1000 K": 24.5}, "isochoric_specific_heat_at_298_K_J_per_g_K": 0.631, "mean_on_site_force_constant_N_per_m": {"Li": 62, "In": 333, "F": 118}, "rms_displacement_along_one_axis_at_298_K_Å": {"Li": 0.117, "In": 0.078, "F": 0.108}, "rms_displacement_along_one_axis_at_0_K_Å": {"Li": 0.085, "In": 0.035, "F": 0.063}, "rms_displacement_by_axis_at_298_K_Å": {"Li": {"a": 0.123, "b": 0.116, "c": 0.112}, "In": {"a": 0.074, "b": 0.083, "c": 0.078}, "F": {"a": 0.112, "b": 0.106, "c": 0.105}}}, "structure": {"cell": {"a": 4.759, "b": 11.683, "c": 4.977}, "sites": [["Li", "4c", 0, 0.0551, 0.25], ["In", "4c", 0, 0.3322, 0.25], ["F", "8d", 0.2273, 0.1916, 0.0833], ["F", "8d", 0.2362, 0.0561, 0.5676]], "relaxed_in": "r²SCAN", "starting_structure": "a measured one from the Crystallography Open Database"}, "ground_state": {"method": "r²SCAN", "program": "dft", "energy_above_hull_meV_per_atom": 0, "magnetic_order": "none"}, "notes_on_the_results": {"notes": ["The zone's boundary is listed only where a wave doubles the cell. The softest mode there has 65% of its kinetic energy on In and 33% on F.", "The spectrum has no gap wider than 6 cm⁻¹."]}, "run_times": {"this_property": ["r²SCAN single point (24 atoms, 64 k-points): 24 s on 4 vCPUs (AMD EPYC).", "r²SCAN single point, 84 runs: from 8 s (24 atoms, 64 k-points) to 25 s (48 atoms, 32 k-points) on 16 vCPUs (AMD EPYC), summing to 24 min.", "r²SCAN DFPT permittivity and Born charges with their ground state (24 atoms, 32 k-points, further k-points of its own for the field's response): 20 s on 16 vCPUs (AMD EPYC).", "phonopy, phonon spectrum and thermal properties from given force constants (24 atoms): 5 s on 4 vCPUs (AMD EPYC).", "phonopy, phonon density of states from given force constants (24 atoms): 2 s on 4 vCPUs (AMD EPYC).", "phonopy, phonon dispersion from given force constants (24 atoms): 2 s on 4 vCPUs (AMD EPYC).", "Together these used 6.5 vCPU-hours."]}}